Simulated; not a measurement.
{"series": "Core levels after adsorption of the compounds MF3 on bare C54-TiSi₂(001)", "what_changes": "the central atom M", "about": "These values are gathered from the members' own records, and the series may have further members that aren't given here. A pair of members is compared in the methods that have both. The methods disagree on it if two put it in opposite orders, each by more than any stated margin, and it's otherwise too close to tell if one is within that margin. Signs are counted likewise. A percentage is null where the mean size is within the margin. Agreement between methods doesn't show that they're right.", "quantities": [{"quantity": "shift of the named atom's line from the free molecule's, in eV", "methods_and_checks": ["Plane-wave PAW DFT in VASP 6.6.1, as the difference of total energies with and without a core hole, corrected on a surface for the hole's periodic images. Each functional takes the same structure, which r²SCAN+rVV10 in our DFT code relaxed, mostly from a learned potential's proposal. Each element's binding energies are tied to one measured line, so the functionals' agreement on their size shows little, and it's their changes between members that test them. The runs have a frozen core, and on our test molecules r²SCAN's 2p shifts of Al, Si, P and S were on average 6 to 7% larger than all-electron PySCF's, by up to 0.6 eV, and some metals' were off by as large a share or more. A small shift whose initial- and final-state parts nearly cancel can be off by a larger one. A member with unlike atoms of an element gives the sort that its note names. Unless the quantity names an element, that atom can be of another element from one member to the next, as the one that binds comes first. Outside metals each face has its own zero, its vacuum level, so a change of binding energy between faces includes that of their potentials, and spectra wouldn't show it as it stands. Members can differ in their site and coverage, and their own records have the known errors."], "members": [{"member": "BF3", "note": "1s of B in BF3, bonded to 3 F, and to Si of the surface; counted from free BF3's B bonded to 3 F; its sort is unchecked against measurements", "r²SCAN": -6.7, "RPBE": -6.46, "PBEsol": -6.33}, {"member": "NF3", "note": "1s of N in NF3, bonded to 3 F, and to Ti of the surface; counted from free NF3's N bonded to 3 F; its sort is unchecked against measurements", "r²SCAN": -5.22, "RPBE": -5.39, "PBEsol": -5.32}], "agreement": {"margin": 0.1, "all methods": {"on_each_member's_sign": {"agree": 2, "disagree": 0}, "on_each_pair's_order": {"agree": 1, "disagree": 0}}, "RPBE against r²SCAN": {"on_each_member's_sign": {"agree": 2, "disagree": 0}, "on_each_pair's_order": {"agree": 1, "disagree": 0}, "mean_difference": 0.035, "mean_absolute_difference_as_percent_of_the_mean_size": 3.4, "mean_absolute_difference_in_changes_between_members_as_percent_of_their_mean_size": 27.7}, "PBEsol against r²SCAN": {"on_each_member's_sign": {"agree": 2, "disagree": 0}, "on_each_pair's_order": {"agree": 1, "disagree": 0}, "mean_difference": 0.135, "mean_absolute_difference_as_percent_of_the_mean_size": 3.9, "mean_absolute_difference_in_changes_between_members_as_percent_of_their_mean_size": 31.8}}}, {"quantity": "F 1s binding energy from the Fermi level, in eV", "methods_and_checks": ["Plane-wave PAW DFT in VASP 6.6.1, as the difference of total energies with and without a core hole, corrected on a surface for the hole's periodic images. Each functional takes the same structure, which r²SCAN+rVV10 in our DFT code relaxed, mostly from a learned potential's proposal. Each element's binding energies are tied to one measured line, so the functionals' agreement on their size shows little, and it's their changes between members that test them. The runs have a frozen core, and on our test molecules r²SCAN's 2p shifts of Al, Si, P and S were on average 6 to 7% larger than all-electron PySCF's, by up to 0.6 eV, and some metals' were off by as large a share or more. A small shift whose initial- and final-state parts nearly cancel can be off by a larger one. A member with unlike atoms of an element gives the sort that its note names. Unless the quantity names an element, that atom can be of another element from one member to the next, as the one that binds comes first. Outside metals each face has its own zero, its vacuum level, so a change of binding energy between faces includes that of their potentials, and spectra wouldn't show it as it stands. Members can differ in their site and coverage, and their own records have the known errors."], "members": [{"member": "BF3", "note": "1s of F in BF3, bonded to B, and to Ti of the surface; its sort is unchecked against measurements", "r²SCAN": 686.17, "RPBE": 686.05, "PBEsol": 686.17}, {"member": "NF3", "note": "1s of F in NF3, bonded to N; its sort is unchecked against measurements", "r²SCAN": 686.74, "RPBE": 686.62, "PBEsol": 686.68}], "agreement": {"margin": 0.1, "all methods": {"on_each_member's_sign": {"agree": 2, "disagree": 0}, "on_each_pair's_order": {"agree": 1, "disagree": 0}}, "RPBE against r²SCAN": {"on_each_member's_sign": {"agree": 2, "disagree": 0}, "on_each_pair's_order": {"agree": 1, "disagree": 0}, "mean_difference": -0.12, "mean_absolute_difference_as_percent_of_the_mean_size": 0.0, "mean_absolute_difference_in_changes_between_members_as_percent_of_their_mean_size": 0.0}, "PBEsol against r²SCAN": {"on_each_member's_sign": {"agree": 2, "disagree": 0}, "on_each_pair's_order": {"agree": 1, "disagree": 0}, "mean_difference": -0.03, "mean_absolute_difference_as_percent_of_the_mean_size": 0.0, "mean_absolute_difference_in_changes_between_members_as_percent_of_their_mean_size": 10.5}}}, {"quantity": "shift from the substrate's own line, of a surface atom that the species has changed, in eV", "methods_and_checks": ["Plane-wave PAW DFT in VASP 6.6.1, as the difference of total energies with and without a core hole, corrected on a surface for the hole's periodic images. Each functional takes the same structure, which r²SCAN+rVV10 in our DFT code relaxed, mostly from a learned potential's proposal. Each element's binding energies are tied to one measured line, so the functionals' agreement on their size shows little, and it's their changes between members that test them. The runs have a frozen core, and on our test molecules r²SCAN's 2p shifts of Al, Si, P and S were on average 6 to 7% larger than all-electron PySCF's, by up to 0.6 eV, and some metals' were off by as large a share or more. A small shift whose initial- and final-state parts nearly cancel can be off by a larger one. A member with unlike atoms of an element gives the sort that its note names. Unless the quantity names an element, that atom can be of another element from one member to the next, as the one that binds comes first. Outside metals each face has its own zero, its vacuum level, so a change of binding energy between faces includes that of their potentials, and spectra wouldn't show it as it stands. Members can differ in their site and coverage, and their own records have the known errors."], "members": [{"member": "BF3", "note": "2p3/2 of surface Ti bonded to 8 Si, and to F of the species; its sort is unchecked against measurements", "r²SCAN": 0.78, "RPBE": 0.72, "PBEsol": 0.72}, {"member": "NF3", "note": "2p3/2 of surface Ti bonded to 8 Si, and to N of the species; its sort is unchecked against measurements", "r²SCAN": 0.4, "RPBE": 0.38, "PBEsol": 0.39}], "agreement": {"margin": 0.1, "all methods": {"on_each_member's_sign": {"agree": 2, "disagree": 0}, "on_each_pair's_order": {"agree": 1, "disagree": 0}}, "RPBE against r²SCAN": {"on_each_member's_sign": {"agree": 2, "disagree": 0}, "on_each_pair's_order": {"agree": 1, "disagree": 0}, "mean_difference": -0.04, "mean_absolute_difference_as_percent_of_the_mean_size": 6.8, "mean_absolute_difference_in_changes_between_members_as_percent_of_their_mean_size": 10.5}, "PBEsol against r²SCAN": {"on_each_member's_sign": {"agree": 2, "disagree": 0}, "on_each_pair's_order": {"agree": 1, "disagree": 0}, "mean_difference": -0.035, "mean_absolute_difference_as_percent_of_the_mean_size": 5.9, "mean_absolute_difference_in_changes_between_members_as_percent_of_their_mean_size": 13.2}}}]}